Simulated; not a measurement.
{"formula": "TaWTeSe3", "space_group": "Pm", "property": "one free layer's structure and bands, and the energy to peel it off the crystal", "method": {"name": "r²SCAN+rVV10, with HSE06 for the gap that is marked so", "program": "dft", "known_error": "Layers with moments or a Hubbard U are all but untested against measurement, and in our tests of r²SCAN+rVV10 on others its exfoliation energies lay within the wide scatter of measurements for three crystals and 35% under the one measurement for a fourth, the gaps of 11 monolayers were on average a fifth narrower than tunnelling spectra give on a substrate (which itself narrows them), and the ionisation energies of three dichalcogenides were within 0.15 eV of the usual values on a substrate, so that with the narrow gaps their affinities came out 0.4 to 0.6 eV too large, while wide-gap BN's ionisation energy was 1.5 eV too small. Those tests were all without HSE06."}, "notes": ["A layer's two faces differ, and the crystal's layers all point one way, so the free layer's energy includes that of the field across it, which the crystal lacks.", "The gap is called direct or indirect in the zone of the layer's magnetic cell.", "Here k is in the reciprocal vectors of the layer's cell.", "The layer is polar, so its ionisation energies and affinities are for its lower face and then its upper one, by the heights in its structure.", "The layer's other figures leave out spin–orbit coupling.", "The free layer keeps the order of spins that it has within the crystal, and no other was tried.", "The shortest contact between the crystal's layers is Te–Se.", "The layer was relaxed with about 14 Å of vacuum between its images, keeping its symmetry, and wasn't tested for distortions or unstable vibrations. Its cell is converged to about 0.3% by its stress, with any steps made between relaxations in fixed cells.", "The space group and the ground state are the bulk crystal's, as are the sizes of the errors in the later notes, though their warnings about the method hold for the layer too.", "The remaining notes are on the crystal's structure and ground state.", "The ground state's two gaps alone don't show whether spin–orbit coupling has inverted the bands.", "With spin–orbit coupling a gap in r²SCAN+rVV10 is usually too narrow, unless the bands are inverted, so it needn't be nearer the real one than the gap without.", "r²SCAN+rVV10 can choose the wrong magnetic order, or give one to a crystal that really has none."], "caution": "Some of these results are doubtful; see the notes after them.", "structure": {"free_layer": {"layer_group_in_its_standard_setting": "pm11", "cell": {"a": 6.885, "b": 6.889, "gamma": 119.98}, "columns": ["element", "x", "y", "height_Å", "moment_within_its_sphere_μB"], "atoms": [["Ta", 0.2459, 0.9918, 0.087, 0.0], ["Ta", 0.7459, 0.9918, 0.087, 0.0], ["W", 0.2603, 0.5206, 0.071, -0.23], ["W", 0.7603, 0.5206, 0.071, 0.23], ["Te", 0.4216, 0.3431, -1.767, 0.0], ["Te", 0.9216, 0.3431, -1.767, 0.0], ["Se", 0.4196, 0.8392, -1.598, 0.0], ["Se", 0.9196, 0.8392, -1.598, 0.0], ["Se", 0.4211, 0.3421, 1.636, 0.0], ["Se", 0.9211, 0.3421, 1.636, 0.0], ["Se", 0.4192, 0.8384, 1.767, 0.01], ["Se", 0.9192, 0.8384, 1.767, -0.01]], "relaxed_in": "r²SCAN+rVV10"}, "bulk_crystal": {"cell": {"a": 5.967, "b": 3.442, "c": 6.929, "beta": 106.43}, "sites": [["Ta", "1a", 0, 0, 0], ["W", "1b", 0.471, 0.5, 0.001], ["Te", "1a", 0.7391, 0, 0.2766], ["Se", "1a", 0.5726, 0, 0.7658], ["Se", "1b", 0.0696, 0.5, 0.7468], ["Se", "1b", 0.2362, 0.5, 0.2541]], "relaxed_in": "r²SCAN+rVV10", "starting_structure": "a calculated one, made by putting other elements into a structure from the Materials Project or the Crystallography Open Database and relaxing it with the learned potential PET-OMat"}}, "values": {"exfoliation_energy_meV_per_Å2": 23.6, "exfoliation_energy_meV_per_atom": 81, "exfoliation_energy_from_a_better_stacking_meV_per_Å2": 24.0, "layer_band_gap_eV": 0.28, "layer_gap_is_direct": false, "layer_least_direct_gap_eV": 0.38, "layer_valence_top_at": "a point near k = (0.22, 0.22)", "layer_conduction_bottom_at": "k = (0.5, 0)", "layer_band_gap_hse06_eV": 0.62, "layer_band_gap_with_spin_orbit_eV": 0.2, "layer_ionisation_energy_eV": [5.26, 5.59], "layer_electron_affinity_eV": [4.98, 5.31], "layer_step_in_vacuum_level_eV": 0.33, "layer_magnetic_order": "antiferromagnetic", "layer_thickness_between_outermost_nuclei_Å": 3.53, "layer_strain_when_freed_percent": 0.0, "layer_spacing_in_the_crystal_Å": 6.65, "shortest_contact_between_layers_Å": 3.72}, "ground_state": {"method": "r²SCAN+rVV10", "program": "dft", "energy_above_hull_meV_per_atom": 21, "magnetic_order": "antiferromagnetic"}, "notes_on_the_results": {"notes": ["By an estimate from runs of rigid layers, the crystal would gain 0.4 meV/Å² by sliding its layers to another stacking.", "Where the edges lie is less sure than the gap, since other valleys may come close.", "In HSE06, by the DFT code, at the same positions and without spin–orbit coupling or a dipole correction, the layer's gap is 0.62 eV. The crystal's gap in HSE06 is 0.47 eV.", "In the DFT code's r²SCAN+rVV10, with no dipole correction, the layer's gap is 0.20 eV with spin–orbit coupling and 0.28 eV without. The gaps alone don't show whether it has inverted the bands. The run with the coupling was started with the spins along the layer's normal.", "The cell given is the layer's magnetic one, with 2 times the area of its chemical cell.", "The remaining notes are on the crystal's structure and ground state.", "In r²SCAN+rVV10, a gap as narrow as this crystal's is often half the real one, or less."]}, "run_times": {"this_property": ["r²SCAN+rVV10 single point, 9 runs (12 atoms, spin-polarised): from 15 s (25 k-points, cell with vacuum) to 50 s (150 k-points) on 16 vCPUs (AMD EPYC), summing to 5.2 min.", "r²SCAN+rVV10 relaxation in a fixed cell, 3 runs (12 atoms, 25 k-points, spin-polarised, cell with vacuum, 5 steps): 25 to 28 s each on 16 vCPUs (AMD EPYC), summing to 80 s.", "r²SCAN+rVV10 single point with band energies, 7 runs (12 atoms, spin-polarised, cell with vacuum): from 24 s (24 k-points, bands at 14 k-points) to 87 s (25 k-points, bands at 93 k-points) on 16 vCPUs (AMD EPYC), summing to 7.6 min.", "HSE06 single point with band energies, 5 runs (12 atoms, spin-polarised): from 82 s (3×3×3 k-mesh, bands at 9 k-points) to 1.8 min (3×3×3 k-mesh, bands at 15 k-points) on 16 vCPUs (AMD EPYC), summing to 7.7 min.", "HSE06 single point with band energies (12 atoms, 9 k-points, bands at 5 k-points, spin-polarised, cell with vacuum): 59 s on 32 vCPUs (AMD EPYC).", "PBEsol+U single point, 3 runs (12 atoms, spin-polarised): from 12 s (16 k-points) to 22 s (9 k-points, cell with vacuum) on 4 vCPUs (AMD EPYC), summing to 50 s.", "PBEsol+U search for the lowest filling of the orbitals (12 atoms, 9 k-points, spin-polarised, cell with vacuum, light settings): 71 s on 4 vCPUs (AMD EPYC).", "HSE06 single point (12 atoms, 3×3×3 k-mesh, spin-polarised): 51 s on 16 vCPUs (AMD EPYC).", "r²SCAN+rVV10+SOC single point with band energies, 2 runs (12 atoms, 24 k-points, cell with vacuum): 37 s (with a search for the band edges over many further k-points) and 50 s (bands at 14 k-points) on 16 vCPUs (AMD EPYC).", "Together these used 7.1 vCPU-hours."]}}